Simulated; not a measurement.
{"formula": "TiGeSb", "space_group": "P4/nmm", "property": "Raman spectrum", "method": {"name": "harmonic modes at Γ, from force constants by perturbation theory in r²SCAN", "program": "The DFT code, with our own scripts for the modes and their symmetries", "known_error": "In our tests on 8 metals, half of 23 measured Raman lines were met within 2.1%, but three were 13 to 15% off."}, "notes": ["Only a few kinds of bond are examined in naming a mode's motion, so it may also stretch others.", "The lines' areas aren't calculated.", "The k-points can move a metal's low modes far: in our tests a denser mesh raised one by half in one metal, and made a large imaginary one real in another.", "The values leave out spin–orbit coupling."], "caution": "Some of these results are doubtful; see the notes after them.", "values": {"lines_allowed_by_symmetry": 6, "strongest_line_cm-1": null, "strongest_line_percent_of_area": null, "strongest_line_efficiency_1e-9_per_cm_per_sr": null, "total_efficiency_1e-9_per_cm_per_sr": null, "lines": [{"frequency_cm-1": 111, "symmetry": "Eg", "kinetic_energy_and_motion": "Sb 90%"}, {"frequency_cm-1": 141, "symmetry": "A1g", "kinetic_energy_and_motion": "Sb 100%"}, {"frequency_cm-1": 149, "symmetry": "B1g", "kinetic_energy_and_motion": "Ge 100%; stretches Ti–Ge"}, {"frequency_cm-1": 205, "symmetry": "Eg", "kinetic_energy_and_motion": "Ge 100%; stretches Ge–Ge"}, {"frequency_cm-1": 241, "symmetry": "Eg", "kinetic_energy_and_motion": "Ti 90%"}, {"frequency_cm-1": 260, "symmetry": "A1g", "kinetic_energy_and_motion": "Ti 100%; stretches Ti–Ge"}], "optical_modes_by_where_symmetry_allows_them": {"Raman": "2A1g + B1g + 3Eg", "infrared": "2A2u + 2Eu"}}, "structure": {"origin_choice": 2, "cell": {"a": 3.7, "c": 8.246}, "sites": [["Ti", "2c", 0.25, 0.25, 0.247], ["Ge", "2a", 0.75, 0.25, 0], ["Sb", "2c", 0.25, 0.25, 0.6161]], "relaxed_in": "r²SCAN", "starting_structure": "a measured one from the Crystallography Open Database"}, "ground_state": {"method": "r²SCAN", "program": "dft", "energy_above_hull_meV_per_atom": 0, "magnetic_order": "none"}, "notes_on_the_results": {"notes": ["In r²SCAN the crystal has no gap, so any laser would be in resonance.", "A separate calculation of its harmonic spectrum, by frozen waves, found no imaginary mode at its own wavevectors."]}, "run_times": {"this_property": ["r²SCAN DFPT Γ-point phonons with their ground state (6 atoms, 768 k-points): 2.5 min on 16 vCPUs (AMD EPYC)."]}}